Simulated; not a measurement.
{"formula": "Sr7CaTi8O24", "space_group": "Pm-3m", "property": "band gap under pressure", "method": {"name": "r²SCAN, from cells of slightly less and more volume with the shape and atoms relaxed, at 0 K", "program": "dft", "known_error": "In our tests of r²SCAN on nine mostly stiff crystals without moments, the gap's dE/d ln V was on average 1.0 eV from the measured one and its dE/dP 7 meV per GPa, though a soft crystal's error per GPa can be many times that."}, "notes": ["The remaining notes are on the crystal's structure and ground state.", "The gap in r²SCAN is typically 20 to 30% too narrow, by our tests."], "caution": "Some of these results are doubtful; see the notes after them.", "values": {"gap_slope_with_pressure_meV_per_GPa": 11.9, "gap_slope_with_log_volume_eV": -2.26, "least_direct_gap_slope_with_log_volume_eV": null, "hydrostatic_bulk_modulus_GPa": 190}, "structure": {"cell": {"a": 7.8}, "sites": [["Sr", "1a", 0, 0, 0], ["Sr", "3c", 0, 0.5, 0.5], ["Sr", "3d", 0.5, 0, 0], ["Ca", "1b", 0.5, 0.5, 0.5], ["Ti", "8g", 0.2508, 0.2508, 0.2508], ["O", "12i", 0, 0.2508, 0.2508], ["O", "12j", 0.5, 0.2519, 0.2519]], "relaxed_in": "r²SCAN", "starting_structure": "a calculated one from the Materials Project"}, "ground_state": {"method": "r²SCAN", "program": "dft", "energy_above_hull_meV_per_atom": 9, "band_gap_eV": 2.27, "magnetic_order": "none"}, "notes_on_the_results": {"notes": ["With 2% less and more volume (steps of 0.02 in ln V), and the shape and atoms relaxed, the pressure changes by +3.97 and −3.64 GPa, which is a bulk modulus of 190 GPa.", "The r²SCAN gap changes by +45 meV when squeezed and by −45 meV when stretched, so dE/d ln V is −2.26 eV and dE/dP is 11.9 meV per GPa.", "The least direct gap is given no slope, since the cell folds the bands of a smaller one.", "Its elastic constants didn't settle whether the structure is mechanically stable, and these results are for it with its symmetry kept."]}, "run_times": {"this_property": ["r²SCAN relaxation in a fixed cell, 3 runs (40 atoms, 5×5×5 k-mesh, 3 steps): 16 to 21 s each on 16 vCPUs (AMD EPYC), summing to 53 s.", "r²SCAN single point with band energies, 3 runs (40 atoms, 3×3×3 k-mesh, bands at 16 k-points): 10 to 12 s each on 16 vCPUs (AMD EPYC), summing to 33 s.", "Together these used 23 vCPU-minutes."]}}